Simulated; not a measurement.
{"formula": "Ag3MoO3F3", "space_group": "R3", "property": "dielectric response", "method": {"name": "r²SCAN perturbation theory, at 0 K", "program": "dft", "known_error": "In our tests against measurements, in r²SCAN, electronic permittivities under 5, in transition metals' compounds, were typically 10% off (4 crystals), and static ones under 20 were 4% off (85, mostly measured at room temperature)."}, "notes": ["The indices and the reflectance, at normal incidence, hold well below the gap and above the vibrations, and the polarisability is by Clausius and Mossotti's relation. A single permittivity is a mean over directions, and the single index and the reflectance follow from the mean electronic permittivity. The principal indices are listed lowest first, and the birefringence is their spread.", "Tensors have x along a and y in the plane of a and b, and a Born tensor is that of the atom at its site's listed position, with a row for each direction of the field. An element's sites are numbered in the structure's order.", "The listed frequencies are harmonic, at Γ and transverse, with each degenerate set given once. Stability away from Γ wasn't calculated.", "The static permittivity is for a cell that keeps its shape, so it leaves out any part from a piezoelectric strain.", "The remaining notes are on the crystal's structure and ground state.", "r²SCAN puts Cu's and Ag's filled d levels too high, so such a compound's gap is typically 0.8 to 1.5 eV too narrow, and can close."], "values": {"static_permittivity": 14.8, "electronic_permittivity": 4.38, "ionic_permittivity": 10.4, "refractive_index": 2.09, "principal_refractive_indices": [1.913, 2.177, 2.177], "birefringence": 0.264, "reflectance_below_the_gap": 0.125, "electronic_polarisability_Å3_per_formula_unit": 17.6, "static_permittivity_tensor": [[12.4, 0, 0], [0, 12.4, 0], [0, 0, 19.7]], "electronic_permittivity_tensor": [[4.74, 0, 0], [0, 4.74, 0], [0, 0, 3.66]], "born_charges_e": [{"site": "Ag1", "mean": 1.45, "tensor": [[1.61, 0.03, 0], [-0.03, 1.61, 0], [0, 0, 1.14]]}, {"site": "Ag2", "mean": 1.38, "tensor": [[1.47, -0.15, 0], [0.15, 1.47, 0], [0, 0, 1.19]]}, {"site": "Ag3", "mean": 1.32, "tensor": [[1.34, 0.18, 0], [-0.18, 1.34, 0], [0, 0, 1.29]]}, {"site": "Mo", "mean": 5.45, "tensor": [[6.08, -0.05, 0], [0.05, 6.08, 0], [0, 0, 4.18]]}, {"site": "O", "mean": -1.8, "tensor": [[-1.34, 0.93, 0.44], [0.9, -2.99, -0.84], [0.17, -0.42, -1.06]]}, {"site": "F", "mean": -1.4, "tensor": [[-1.74, -0.05, -0.66], [-0.01, -0.93, 0.13], [-0.66, 0.19, -1.54]]}], "infrared_active_frequencies_cm-1": [35, 50, 61, 86, 91, 109, 139, 176, 199, 257, 280, 299, 331, 350, 384, 427, 764, 853], "permittivity_that_each_adds": [3.3, 0.81, 0.02, 1.53, 0.02, 0.01, 2.57, 0.26, 0.0, 0.02, 0.66, 0.03, 0.09, 0.11, 0.05, 0.35, 0.6, 0.02], "other_optical_frequencies_cm-1": [], "highest_polar_longitudinal_frequency_cm-1": 862}, "structure": {"cell": {"a": 5.918, "c": 13.725}, "sites": [["Ag", "3a", 0, 0, 0], ["Ag", "3a", 0, 0, 0.2258], ["Ag", "3a", 0, 0, 0.4858], ["Mo", "3a", 0, 0, 0.7522], ["O", "9b", 0.0285, 0.2842, 0.8062], ["F", "9b", 0.0928, 0.6929, 0.313]], "relaxed_in": "r²SCAN", "starting_structure": "a calculated one from the Open Quantum Materials Database"}, "ground_state": {"method": "r²SCAN", "program": "dft", "energy_above_hull_meV_per_atom": 0, "magnetic_order": "none"}, "notes_on_the_results": {"notes": ["Of the 10.4 that the ions add to the mean permittivity, 3.30 comes from the vibration at 35 cm⁻¹ (kinetic energy 80% Ag), 2.57 from that at 139 cm⁻¹ (47% F, 30% Ag and 14% O) and 1.53 from that at 86 cm⁻¹ (57% Ag, 15% Mo, 15% F and 13% O). The polar vibrations' mean frequency, weighted by what each adds and taken over inverse squares, is 56 cm⁻¹.", "The lowest optical vibration's kinetic energy is 80% Ag, and the highest one's 94% O."]}, "run_times": {"this_property": ["r²SCAN DFPT Γ-point phonons, permittivity and Born charges with their ground state (10 atoms, 5×5×5 k-mesh, further k-points of its own for the field's response): 29 s on 16 vCPUs (AMD EPYC)."]}}